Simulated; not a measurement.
{"formula": "Y3SbP", "space_group": "Pnma", "property": "Bader charges", "method": {"name": "r²SCAN+rVV10, with Bader's analysis of the density", "program": "our DFT code", "known_error": "In our tests on over 100 crystals, our DFT code's and VASP's mean charges of an element differed by 0.01 e in the median, and by about 0.3 e at most, in perchlorates, where our DFT code's match a calculation with all the electrons."}, "notes": ["Sites are numbered by element in the order of the structure's list, and are given only where an element's atoms differ by 0.05 e or more.", "A Bader charge is not an oxidation state: in a salt it's usually smaller, and in an alloy it also counts how the atoms share the space.", "Our own script averages the atoms' charges, and gives any maximum of the density on a bond between two like atoms of a non-metal or metalloid to those atoms.", "Electrons between the atoms, as in an electride, count as an atom's unless the density has a maximum there.", "The values leave out spin–orbit coupling."], "caution": "The crystal's structure or ground state is in some doubt; see the notes after the results.", "structure": {"cell": {"a": 8.386, "b": 4.186, "c": 14.715}, "sites": [["Y", "4c", 0.0225, 0.25, 0.11], ["Y", "4c", 0.1611, 0.25, 0.5196], ["Y", "4c", 0.3093, 0.25, 0.7839], ["Sb", "4c", 0.4102, 0.25, 0.1785], ["P", "4c", 0.1733, 0.25, 0.9454]], "relaxed_in": "r²SCAN+rVV10", "starting_structure": "a calculated one from the Alexandria database"}, "values": {"mean_charges_e": {"Y": 1.43, "Sb": -2.1, "P": -2.2}, "charges_of_unlike_sites_e": {"Y1": 1.48, "Y2": 1.43, "Y3": 1.39}, "mean_basin_volumes_Å3": {"Y": 18.7, "Sb": 42.3, "P": 30.7}}, "ground_state": {"method": "r²SCAN+rVV10", "program": "our DFT code", "energy_above_hull_meV_per_atom": 42, "magnetic_order": "ferromagnetic", "kind_of_order_is_decided_in_this_method": false}, "notes_on_the_results": {"notes": ["The remaining notes are on the crystal's structure and ground state.", "The magnetic order is undecided, since a rougher run with opposed spins, which are slight within the atomic spheres, ended near or below parallel spins and wasn't followed up. DFT often gives a metal weak moments that the real one lacks, so this one's may not be real."]}, "run_times": {"this_property": ["Our DFT code, r²SCAN+rVV10 single point with Bader charges (20 atoms, 180 k-points, spin-polarised): 84 s on 16 vCPUs (AMD EPYC)."]}}